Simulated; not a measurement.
{"material": "amorphous Zr₁O₁.₄₅N₀.₃₆ on 4H-SiC", "family": "amorphous insulators on GaN and silicon carbide", "design": {"channel": "4H-SiC", "host": "Zr", "guest": null, "share": 0.5, "nitrogen": 0.2}, "what": "one cell of amorphous Zr₁O₁.₄₅N₀.₃₆", "formula": "Zr36N14O51", "method": "Quenched from the melt with the learned potential PET-MAD, which also gave the vibrations, and relaxed with its cell in r²SCAN (our DFT code). The gap with vibrations is from one snapshot, so its difference from the gap at rest is noisy. A gap is at Γ. It passes over one filled level for every 20 anions, and up to as many empty ones that are spread over fewer than ten atoms. The optical permittivity is from r²SCAN in VASP.", "check_against_measurements": {"summary": "Barriers for holes were compared with 18 photoemission values from three groups, mostly of simple oxides on GaN. A change of insulator within one group's values was 0.63 eV off, against 1.03 eV for predicting no change, but among the metal oxides alone it was hardly better than predicting no change. Barriers for electrons failed the same check (1.6 eV off, no better than no change), and oxynitrides, the interface's own dipole and the other properties are unchecked.", "properties": {"barrier for holes": {"bar": "missed, with an error in a change of 0.63 eV, where 0.5 was allowed and predicting no change gives 1.03", "least_change_taken_as_resolved": "0.65 eV"}}, "failed": {"barrier for electrons": "an error in a change of 1.63 eV, against a bar of 0.50 and 1.60 for predicting no change"}}, "known_limit": "Against 12 measured cases on GaN and SiC, ten of this method's conduction edges were within about 0.8 eV, as often high as low. MgO's was about 3 eV too low, and that of an oxide of Al and Ti 1.5 eV too high. So a change in the barrier for electrons between insulators was no better than predicting none.", "caveats": ["By our own rule, a cell is partly crystallised if its cations' strongest Bragg peak is over half a perfect crystal's. Glassy ones have 0.15 to 0.4 of it, and some lie between.", "The hybrid's gaps of these glasses can miss those of real films by about 2 eV either way. Silica's is 9.9 eV against a measured 8.9 (Afanas'ev and Stesmans, 2000), and MgO's barriers on GaN are 2.3 eV for holes and 0.1 for electrons, against a measured 1.2 and 2.8 (Supardan and colleagues, 2019)."], "quench_ps": 13.8, "partly_crystallised": false, "density_g_cm3": 5.479, "optical_permittivity_zz": 5.296, "gap_ev": {"r2scan": 3.25, "hse06": 4.096, "dielectric_dependent_pbe0": 4.349, "dielectric_dependent_pbe0_with_vibrations": 4.203}, "cations": {"Zr": {"anions_around": 6.472, "median_bond_angstrom": 2.149}}, "largest_force_left_ev_angstrom": 0.037, "structure_from_learned_potential": {"lattice_angstrom": [[10.921, 0.0, 0.0], [0.0, 10.921, 0.0], [0.0, 0.0, 10.921]], "sites_fractional": [["O", 0.5425, 0.2546, 0.1046], ["O", 0.4839, 0.0537, 0.2476], ["O", 0.0952, 0.4453, 0.316], ["N", 0.911, 0.0479, 0.4871], ["Zr", 0.3177, 0.6842, 0.1717], ["Zr", 0.534, 0.8211, 0.7122], ["N", 0.7526, 0.0703, 0.978], ["Zr", 0.5058, 0.4007, 0.9827], ["O", 0.5975, 0.2628, 0.8505], ["O", 0.1643, 0.4283, 0.7035], ["Zr", 0.0473, 0.4094, 0.8554], ["O", 0.3446, 0.7734, 0.3397], ["Zr", 0.797, 0.5392, 0.9748], ["O", 0.1763, 0.7072, 0.8211], ["N", 0.4678, 0.7732, 0.8818], ["Zr", 0.0621, 0.6738, 0.9864], ["Zr", 0.6137, 0.0832, 0.8489], ["Zr", 0.0831, 0.9273, 0.1522], ["N", 0.4232, 0.8346, 0.1147], ["Zr", 0.3206, 0.4367, 0.3902], ["O", 0.9613, 0.8045, 0.8758], ["Zr", 0.1812, 0.4223, 0.122], ["Zr", 0.3785, 0.175, 0.1358], ["Zr", 0.3679, 0.9224, 0.951], ["O", 0.5343, 0.6657, 0.2412], ["O", 0.0316, 0.2263, 0.8067], ["O", 0.9282, 0.5457, 0.109], ["O", 0.7322, 0.3656, 0.3743], ["N", 0.6699, 0.1308, 0.4413], ["N", 0.9811, 0.2807, 0.4742], ["Zr", 0.0567, 0.4414, 0.5355], ["N", 0.0054, 0.797, 0.3357], ["N", 0.9339, 0.8093, 0.114], ["Zr", 0.5654, 0.7121, 0.0443], ["N", 0.6635, 0.8745, 0.1545], ["O", 0.7694, 0.2389, 0.1708], ["O", 0.2725, 0.1764, 0.7679], ["O", 0.6793, 0.696, 0.6685], ["O", 0.9347, 0.8051, 0.5976], ["N", 0.0011, 0.0335, 0.0188], ["Zr", 0.3238, 0.3258, 0.673], ["Zr", 0.9768, 0.1679, 0.6332], ["Zr", 0.5715, 0.2833, 0.4759], ["Zr", 0.3167, 0.7366, 0.5224], ["O", 0.7359, 0.7182, 0.9602], ["O", 0.7184, 0.8482, 0.4424], ["O", 0.941, 0.5736, 0.4771], ["Zr", 0.5076, 0.8676, 0.2728], ["O", 0.1535, 0.101, 0.5423], ["Zr", 0.9862, 0.6074, 0.2847], ["Zr", 0.3133, 0.0268, 0.6411], ["O", 0.2713, 0.2668, 0.265], ["O", 0.2271, 0.9464, 0.8162], ["O", 0.1417, 0.0167, 0.3111], ["O", 0.4193, 0.4393, 0.7999], ["O", 0.4392, 0.8948, 0.561], ["O", 0.1968, 0.8154, 0.0516], ["O", 0.6528, 0.3659, 0.618], ["Zr", 0.07, 0.8338, 0.73], ["Zr", 0.6549, 0.0874, 0.1414], ["O", 0.9253, 0.3901, 0.6832], ["O", 0.5016, 0.0507, 0.0006], ["O", 0.6383, 0.5762, 0.4788], ["Zr", 0.0542, 0.9226, 0.4607], ["O", 0.4526, 0.9943, 0.778], ["O", 0.7933, 0.649, 0.307], ["O", 0.5009, 0.3909, 0.3362], ["O", 0.6682, 0.4926, 0.8285], ["Zr", 0.8363, 0.2067, 0.3538], ["Zr", 0.7954, 0.6916, 0.518], ["O", 0.8531, 0.3501, 0.9344], ["O", 0.4334, 0.4275, 0.552], ["O", 0.6493, 0.5025, 0.0917], ["O", 0.323, 0.5061, 0.2228], ["O", 0.6803, 0.947, 0.7271], ["Zr", 0.1312, 0.0952, 0.8879], ["O", 0.1354, 0.6283, 0.1672], ["N", 0.1939, 0.8602, 0.5799], ["Zr", 0.3373, 0.6118, 0.8489], ["N", 0.1737, 0.516, 0.9582], ["Zr", 0.9124, 0.2016, 0.0613], ["O", 0.2189, 0.3261, 0.5003], ["O", 0.2555, 0.0656, 0.042], ["O", 0.9474, 0.5683, 0.8655], ["O", 0.3358, 0.3298, 0.0337], ["O", 0.229, 0.5756, 0.4797], ["Zr", 0.6446, 0.5149, 0.2972], ["Zr", 0.8173, 0.8501, 0.2674], ["Zr", 0.1273, 0.1999, 0.3727], ["Zr", 0.5662, 0.5363, 0.6553], ["O", 0.9956, 0.2066, 0.2366], ["Zr", 0.8392, 0.8909, 0.9788], ["O", 0.022, 0.012, 0.7409], ["O", 0.8197, 0.0329, 0.2477], ["N", 0.4218, 0.6616, 0.666], ["O", 0.4204, 0.1828, 0.5743], ["O", 0.7906, 0.1585, 0.6928], ["Zr", 0.7449, 0.0088, 0.5538], ["O", 0.0776, 0.296, 0.0211], ["Zr", 0.7621, 0.332, 0.7633], ["N", 0.4249, 0.5786, 0.0151]]}, "structure_after_r2scan": {"lattice_angstrom": [[10.895, -0.018, 0.033], [-0.018, 10.992, -0.045], [0.033, -0.045, 10.873]], "sites_fractional": [["O", 0.5445, 0.2542, 0.102], ["O", 0.4812, 0.0566, 0.2482], ["O", 0.095, 0.448, 0.3169], ["N", 0.9096, 0.0493, 0.4891], ["Zr", 0.3166, 0.6832, 0.171], ["Zr", 0.535, 0.82, 0.7109], ["N", 0.7527, 0.0702, 0.9781], ["Zr", 0.5072, 0.4008, 0.9829], ["O", 0.5965, 0.2616, 0.8507], ["O", 0.1637, 0.4246, 0.7037], ["Zr", 0.046, 0.4078, 0.8558], ["O", 0.3447, 0.7708, 0.339], ["Zr", 0.7965, 0.5392, 0.9765], ["O", 0.1762, 0.7046, 0.8186], ["N", 0.467, 0.7744, 0.8807], ["Zr", 0.0611, 0.6742, 0.9859], ["Zr", 0.6151, 0.0831, 0.8483], ["Zr", 0.0824, 0.9279, 0.1526], ["N", 0.4211, 0.8344, 0.1147], ["Zr", 0.3208, 0.4369, 0.3893], ["O", 0.961, 0.8022, 0.8741], ["Zr", 0.1794, 0.4229, 0.1242], ["Zr", 0.3791, 0.1774, 0.1324], ["Zr", 0.3667, 0.9229, 0.9511], ["O", 0.5366, 0.6667, 0.241], ["O", 0.0206, 0.2217, 0.8145], ["O", 0.9266, 0.5492, 0.1106], ["O", 0.7311, 0.3647, 0.3745], ["N", 0.6689, 0.1315, 0.438], ["N", 0.9826, 0.279, 0.4737], ["Zr", 0.0563, 0.441, 0.5342], ["N", 0.0061, 0.8, 0.3346], ["N", 0.9331, 0.8095, 0.1138], ["Zr", 0.5642, 0.714, 0.0439], ["N", 0.6608, 0.8775, 0.1575], ["O", 0.7711, 0.2378, 0.1721], ["O", 0.2682, 0.1764, 0.7668], ["O", 0.6802, 0.6941, 0.6714], ["O", 0.9387, 0.8039, 0.5969], ["N", 0.0001, 0.0308, 0.0175], ["Zr", 0.3239, 0.3238, 0.6715], ["Zr", 0.9782, 0.1685, 0.6345], ["Zr", 0.5752, 0.2878, 0.471], ["Zr", 0.3169, 0.7355, 0.5226], ["O", 0.7366, 0.7177, 0.963], ["O", 0.7216, 0.8487, 0.4466], ["O", 0.9428, 0.5747, 0.4799], ["Zr", 0.5014, 0.8733, 0.2734], ["O", 0.1539, 0.1013, 0.5427], ["Zr", 0.9869, 0.6107, 0.2862], ["Zr", 0.3162, 0.0273, 0.6395], ["O", 0.2711, 0.2691, 0.2637], ["O", 0.2266, 0.9447, 0.8158], ["O", 0.1434, 0.0153, 0.3122], ["O", 0.4196, 0.4396, 0.7986], ["O", 0.4423, 0.892, 0.5574], ["O", 0.1955, 0.8157, 0.0504], ["O", 0.6537, 0.3666, 0.6183], ["Zr", 0.0726, 0.8332, 0.7306], ["Zr", 0.6549, 0.0877, 0.143], ["O", 0.9263, 0.3853, 0.6836], ["O", 0.5015, 0.0505, 0.0004], ["O", 0.6384, 0.5758, 0.4797], ["Zr", 0.0541, 0.9228, 0.4625], ["O", 0.4529, 0.9938, 0.7766], ["O", 0.7945, 0.6511, 0.3111], ["O", 0.5015, 0.3947, 0.332], ["O", 0.6682, 0.4913, 0.8304], ["Zr", 0.8374, 0.2066, 0.3535], ["Zr", 0.7969, 0.6929, 0.5202], ["O", 0.8515, 0.3523, 0.936], ["O", 0.4343, 0.4255, 0.5504], ["O", 0.6483, 0.501, 0.0923], ["O", 0.3229, 0.507, 0.2221], ["O", 0.6824, 0.9447, 0.7287], ["Zr", 0.1297, 0.093, 0.8861], ["O", 0.1347, 0.6297, 0.1678], ["N", 0.1963, 0.8619, 0.5779], ["Zr", 0.3367, 0.6105, 0.8481], ["N", 0.1738, 0.5163, 0.9596], ["Zr", 0.9126, 0.2, 0.0597], ["O", 0.2198, 0.3255, 0.4987], ["O", 0.2556, 0.0667, 0.04], ["O", 0.9485, 0.5665, 0.8662], ["O", 0.3374, 0.3314, 0.0338], ["O", 0.229, 0.5745, 0.4825], ["Zr", 0.6435, 0.5193, 0.2969], ["Zr", 0.8141, 0.8505, 0.267], ["Zr", 0.1293, 0.1976, 0.3722], ["Zr", 0.5677, 0.5355, 0.6559], ["O", 0.9984, 0.2035, 0.2354], ["Zr", 0.8401, 0.891, 0.978], ["O", 0.0234, 0.0114, 0.7379], ["O", 0.8222, 0.0319, 0.2461], ["N", 0.4227, 0.6603, 0.6653], ["O", 0.419, 0.1806, 0.5743], ["O", 0.7872, 0.1583, 0.6939], ["Zr", 0.7426, 0.0123, 0.5538], ["O", 0.0773, 0.2984, 0.0227], ["Zr", 0.7606, 0.3312, 0.7649], ["N", 0.4255, 0.5802, 0.0147]]}, "run_times": ["r²SCAN and HSE06 on the channel's crystal in our DFT code (8 atoms): 8 s on 16 vCPUs (Intel Xeon).", "melt, quench and vibrations of the glass with PET-MAD, 6 runs (101 atoms): 2,112 to 2,162 s each on 4 vCPUs (AMD EPYC).", "r²SCAN relaxation of the glass in our DFT code, 6 runs (101 atoms): 88 to 740 s each on 16 vCPUs (AMD EPYC).", "levels of the glass in our DFT code, once with HSE06 and twice with dielectric-dependent PBE0, 6 runs (101 atoms): 194 to 850 s each on 16 vCPUs (AMD EPYC, Intel Xeon).", "melt and quench of the insulator on the channel with PET-MAD, 10 runs (275 atoms): 688 to 2,676 s each on 16 vCPUs (AMD EPYC, Intel Xeon).", "r²SCAN relaxation of the stack in our DFT code, 10 runs (371 atoms): 179 to 554 s each on 16 vCPUs (AMD EPYC, Intel Xeon)."]}